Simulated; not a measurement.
{"film": "amorphous In–Ga–Zn oxide (In:Ga:Zn = 1:1:2)", "defect": "one added H", "method": "Plane-wave PAW DFT in VASP 6.6.1, with the potentials In_d, Ga_d_GW, Zn, O and H, at 450 eV, in a periodic amorphous cell of about 72 metal atoms, made self-consistent at the one k-point (¼, ¼, ¼). Each run begins with a rough one in PBEsol, which in a charged cell gives a BRMIX warning, as it starts from neutral atoms. Every run is a single point at a structure that r²SCAN relaxed in our DFT code, in a cell that a learned potential had quenched. A defect's structure is a minimum from a search about one site. It needn't be the lowest there, nor its charge the stable one. The cell has one defect for about 100 O, and a uniform background cancels any charge. Its O are matched to the perfect film's by the least movement, which also names any vacant site, and a distance from the defect is from the nearest of that site and its H. r²SCAN and LAK are meta-GGAs, and HSE06 is a screened hybrid. A shift is a core electron's binding energy, as XPS sees it, less its element's mean in the perfect cell. An initial-state shift has no hole, and is that of the depth of r²SCAN's 1s level, for the metals too. A shift with the hole comes from the cost in total energy of taking an electron from one atom's O 1s, In 3d, Ga 2p or Zn 2p shell and out of the cell, while the valence electrons relax, without spin, and the atoms and the other core electrons are held. That cost less the 1s level's depth is set against its mean over eight O, or two atoms of that metal, drawn at random from the perfect cell, and the difference is added to the initial-state shift. A defect's cell is aligned with the perfect one on the levels of the half of the atoms that lie furthest from the defect. The atoms described are any hydroxyl's O, the nearest metal to any H on metal and, where electrons are trapped, the nearby metal or pair of metals whose spheres gain most s electrons in r²SCAN. Beside an H, those must also match the metals that hold the electrons in our DFT code. If that leaves no O or no metal, the most changed one is added, which is that within 4 Å whose 1s level the defect moves most, up or down. In, Ga and Zn count as bonded to O within 2.65, 2.35 and 2.5 Å, and to H within 2.45, 2.2 and 2.25, and H to O within 1.3.", "film's_making": "The film is modelled by 8 cubic, periodic and stoichiometric cells of 162 atoms, with no surface and no hydrogen of their own. A learned potential cooled each from a melt, at 30 K/ps from 1,900 to 700 K, at no pressure. Most compositions were cooled more slowly, but those like this one then tend to crystallise. r²SCAN relaxed the cells to zero pressure, though a cube keeps a shear stress of about 1 GPa, and aged them: it put a vacancy (neutral, and +2) or a proton at each O, or a hydride beside each metal atom, relaxed, undid that and relaxed again, and kept any form that was over 0.04 eV lower with no O–O or metal–metal bond. A wider search can still find lower ones. A sputtered or ALD film isn't made so, and its structure may differ.", "known_errors": "An initial-state shift can have the wrong sign beside a defect: in our first 450 or so defects, r²SCAN's hole added 0.4 to 1.0 eV at a hydroxyl, and took 0.3 to 1.0 eV from a metal with trapped electrons, 0.2 ± 0.1 from a hydride's metal and 0.1 ± 0.2 from an O beside a vacancy. Beside a charged defect that was alone, with no free carriers, the shifts would be roughly 0.2 eV higher for each positive charge and lower for each negative one, which can be 100% of them, and that isn't added. The few drawn atoms leave the zero of the shifts with a hole unsure by about 0.04 eV, or 8% of a shift of 0.5 eV. In five defects' cells, a cutoff of 600 eV or four k-points moved r²SCAN's shifts by at most 0.01 eV, or 2% of their mean size. Between gases, such shifts were within about 5% of those of PySCF with all electrons, though each metal had only two or three gases. No larger cell was tried, and no second code has repeated a film.", "lab_check": "Against hydroxyls' measured O 1s shifts in eight crystalline hydroxides and oxyhydroxides, r²SCAN's were 14% (0.16 eV) off on average, mostly too small, which passes our bar of 25%. LAK's and HSE06's were 12% off. In amorphous InGaZnO₄, ZnGa₂O₄ and ZnAl₂O₄, seven separations of O 1s from a metal's line, less the same in that metal's own oxide, were 92% (0.23 eV) off in r²SCAN, which misses that bar, though the sources themselves scatter by 0.1 to 0.3 eV. The shifts of metal–metal bonds in GaSe and InSe had the right sign and were 33% too small, but are too few for a test. No shift at a vacancy or a hydride was checked.", "series": "XPS shifts: added H atoms in amorphous In–Ga–Zn oxide (In:Ga:Zn = 1:1:2)", "cell": {"name": "cell 8, site 121", "atoms_with_no_defect": "In18 Ga18 Zn36 O90", "side_Å": 12.73, "film's_density_g/cm³": 5.67}, "charge": "+1", "hydrogen_is": "a hydroxyl", "atoms_within_4_Å_of_the_defect_or_described_below,_by_their_numbers_in_this_cell,_xyz_in_Å": "H 162: 0.00 0.00 0.00; O 77: -0.06 -0.35 0.94; O 146: 0.28 0.47 -1.47; Ga 35: 1.51 -1.14 1.56; Zn 44: 2.28 0.71 -1.01; O 156: -0.55 2.47 0.82; Ga 30: -0.09 -0.99 -2.47; In 16: -1.43 0.84 2.14; In 9: -0.26 2.49 -1.31; O 105: 0.96 -2.21 -1.49; O 106: 2.95 -0.37 0.66; Zn 49: -2.55 -1.76 -0.72; O 121: -3.20 -0.23 0.20; O 74: 1.81 2.55 -0.72; Ga 33: 0.11 -3.22 -0.24; Zn 65: 1.30 2.78 1.24; O 87: 1.17 -2.97 1.33; O 119: -1.69 -1.82 -2.44; O 114: -1.59 -3.10 0.29; O 104: 1.30 -0.86 3.34; O 83: -2.40 2.42 -1.60; O 159: -1.95 -0.80 3.29; Zn 53: -3.65 0.95 -1.24", "about_this_form": ["The film doesn't go back once this defect is undone, so its changes include a lasting rearrangement."], "atoms": [{"line": "O 1s of atom 77", "is": "a hydroxyl's O", "neighbours_(and_how_many_O_each_metal_has)": "Ga at 1.87 Å (4 O), In at 2.16 Å (5 O); H at 1.006 Å", "from_the_defect_Å": 1.01, "in_the_perfect_film": "Ga at 1.83 Å (4 O), Zn at 1.98 Å (4 O), In at 2.11 Å (5 O)", "moved_from_there_Å": 0.28, "initial-state_shift_in_r²SCAN_eV": 0.5, "of_which_the_change_from_the_perfect_film_eV": 1.02, "shift_with_the_hole_eV": {"r²SCAN": 1.22, "LAK": 1.39, "HSE06": 1.26}}, {"line": "Ga 2p of atom 35", "is": "the most changed metal within 4 Å", "neighbours": "O at 1.81, 1.86, 1.87 and 1.88 Å; nearest metal Ga at 3.06 Å", "from_the_defect_Å": 2.45, "in_the_perfect_film": "O at 1.83, 1.87, 1.87 and 1.91 Å; nearest metal Ga at 3.13 Å", "moved_from_there_Å": 0.23, "initial-state_shift_in_r²SCAN_eV": 0.42, "of_which_the_change_from_the_perfect_film_eV": 0.48, "shift_with_the_hole_eV": {"r²SCAN": 0.48, "LAK": 0.48, "HSE06": 0.52}}], "other_atoms_within_4_Å": {"columns": "the atom (and its neighbours), its distance from the defect in Å, its initial-state shift in r²SCAN, and the change in that from the perfect film, in eV", "rows": ["O 146 (InGaZn) 1.57 -0.03 0.12", "Zn 44 (4 O) 2.59 0.33 -0.19", "O 156 (In2Zn2) 2.65 0.22 0.26", "Ga 30 (4 O) 2.67 -0.08 -0.01", "In 16 (5 O) 2.70 0.16 0.25", "In 9 (5 O) 2.83 0.02 0.07", "O 105 (Ga2Zn) 2.84 0.37 0.24", "O 106 (GaZn3) 3.04 0.76 0.22", "Zn 49 (4 O) 3.18 0.07 0.36", "O 121 (InZn2) 3.21 -0.23 0.33", "O 74 (In2Zn2) 3.21 -0.15 -0.20", "Ga 33 (4 O, was 5 O) 3.23 0.53 0.26", "Zn 65 (4 O) 3.31 0.12 -0.01", "O 87 (Ga2Zn2) 3.46 1.04 0.74", "O 119 (GaZn2, was Ga2Zn) 3.49 0.12 0.29", "O 114 (Ga2Zn) 3.49 0.38 0.35", "O 104 (Ga2Zn) 3.69 0.18 0.28", "O 83 (In3Zn) 3.77 -0.03 0.21", "O 159 (InZn2) 3.90 -0.41 0.08", "Zn 53 (4 O) 3.97 -0.16 0.11"]}, "initial-state_shifts_in_r²SCAN_of_the_cell's_89_O_other_than_a_hydroxyl's": {"mean_change_from_the_perfect_film_of_the_12_within_4_Å_eV": 0.24, "greatest_eV": {"here": 1.04, "at_the_same_sites_in_the_perfect_film": 0.78}, "number_over_+0.8_eV": {"here": 4, "at_the_same_sites_in_the_perfect_film": 0}}, "rough_addition_to_the_shifts_beside_the_defect_if_it_were_alone,_with_no_background_or_free_carriers,_as_a_point_charge_in_the_film's_calculated_static_permittivity_eV": 0.23, "mean_seconds_for_one_hole_on_16_vCPUs,_with_the_last_two_starting_from_r²SCAN's_orbitals": {"the start in PBEsol": 252, "r²SCAN": 387, "LAK": 434, "HSE06": 2784}, "run_times": ["r²SCAN ground state, with core levels and field gradients, in VASP, 2 runs (162 to 163 atoms): 657 to 724 s each on 16 vCPUs (AMD EPYC, Intel Xeon).", "single points with a core hole in r²SCAN, then LAK, then HSE06, in VASP, 2 runs (163 atoms): 3,077 to 4,640 s each on 16 vCPUs (AMD EPYC, Intel Xeon).", "LAK ground state, with core levels and field gradients, in VASP (163 atoms): 1,196 s on 16 vCPUs (Intel Xeon).", "HSE06 ground state, with core levels and field gradients, in VASP (163 atoms): 2,705 s on 16 vCPUs (Intel Xeon)."]}